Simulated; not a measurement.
{"formula": "CeHf7O16", "space_group": "P-1", "property": "Seebeck coefficient against doping and temperature", "of": {"carriers": "electrons"}, "method": {"name": "Boltzmann equation at a constant relaxation time, on HSE06's bands without spin–orbit coupling, as our own script fitted them to its levels and r²SCAN's", "program": "The DFT code and BoltzTraP2 26.3.1", "known_error": "In our only tests with gaps over 1 eV in r²SCAN, on three oxides and TiCoSb, whose gaps reach 2.2 eV, it fell short of all 14 measured coefficients, typically by a third. Those tests were with spin–orbit coupling."}, "notes": ["BoltzTraP2 interpolated the bands from 229 k-points that symmetry leaves distinct, and misses further points near the edges by about 1 meV.", "Each mass is that of one parabolic band with as many electrons and the same conductivity or Seebeck coefficient.", "The values without an axis are for grains of all orientations side by side. In so low a symmetry the axes are the conductivity's principal ones, which are found anew at each doping and temperature.", "While one sign of carrier conducts, the coefficient depends on how the relaxation time changes with energy, and not on its length. The second set of values has scattering in proportion to the density of states, which in doped crystals missed measurements by more, nearly always falling short, and sometimes had the wrong sign.", "Doping only moves the Fermi level in the static crystal's bands, which is crude at 10²¹ per cm³. Phonon drag and polarons are left out, and whether the crystal can be so doped or so heated isn't calculated.", "The remaining notes are on the crystal's structure and ground state.", "The gap in r²SCAN is typically 20 to 30% too narrow, by our tests."], "caution": "Some of these results are doubtful; see the notes after them.", "values": {"net_doping_per_cm3": [1e+18, 1e+19, 1e+20, 1e+21], "seebeck_coefficient_microvolt_per_K": {"300 K": [-754, -556, -357, -155], "600 K": [-816, -617, -419, -220], "900 K": [-852, -653, -455, -256]}, "seebeck_coefficient_with_scattering_by_density_of_states_microvolt_per_K": {"300 K": [-758, -559, -360, -157], "600 K": [-809, -610, -412, -212], "900 K": [-843, -645, -446, -247]}, "seebeck_coefficient_by_axis_microvolt_per_K": {"best conducting": {"300 K": [-756, -558, -359, -158], "600 K": [-815, -617, -418, -219], "900 K": [-850, -652, -453, -254]}, "second": {"300 K": [-745, -546, -347, -145], "600 K": [-810, -612, -413, -215], "900 K": [-849, -651, -452, -254]}, "third": {"300 K": [-758, -560, -361, -161], "600 K": [-826, -628, -430, -232], "900 K": [-863, -665, -466, -268]}}, "conductivity_over_relaxation_time_1e18_per_ohm_m_s": {"300 K": [0.00021, 0.0021, 0.02, 0.17], "600 K": [9e-05, 0.0009, 0.0089, 0.081], "900 K": [5.3e-05, 0.00052, 0.0052, 0.049]}, "conductivity_over_relaxation_time_by_axis_1e18_per_ohm_m_s": {"best conducting": {"300 K": [0.00042, 0.0042, 0.041, 0.34], "600 K": [0.00018, 0.0018, 0.018, 0.16], "900 K": [0.00011, 0.0011, 0.01, 0.098]}, "second": {"300 K": [0.00013, 0.0013, 0.013, 0.11], "600 K": [5.5e-05, 0.00055, 0.0054, 0.048], "900 K": [3.1e-05, 0.00031, 0.0031, 0.029]}, "third": {"300 K": [7.3e-05, 0.00073, 0.0072, 0.06], "600 K": [3.4e-05, 0.00034, 0.0034, 0.031], "900 K": [2.1e-05, 0.00021, 0.0021, 0.02]}}, "fermi_level_above_the_conduction_band_bottom_eV": {"300 K": [-0.2, -0.14, -0.08, -0.02], "600 K": [-0.45, -0.33, -0.21, -0.08], "900 K": [-0.71, -0.53, -0.35, -0.17]}, "conductivity_mass_in_electron_masses": {"300 K": [140, 140, 140, 170], "600 K": [310, 310, 320, 350], "900 K": [540, 540, 540, 580]}, "seebeck_mass_in_electron_masses": {"300 K": [7.5, 7.5, 7.4, 6.4], "600 K": [6.1, 6.1, 6.0, 5.7], "900 K": [5.3, 5.3, 5.3, 5.1]}, "highest_power_factor_over_relaxation_time_1e10_W_per_m_K2_s": {"300 K": 0.44, "600 K": 0.39, "900 K": 0.32}, "doping_at_that_power_factor_per_cm3": {"300 K": 6e+20, "600 K": 1e+21, "900 K": 1e+21}, "seebeck_coefficient_at_that_power_factor_microvolt_per_K": {"300 K": -199, "600 K": -220, "900 K": -256}, "gap_of_these_bands_eV": 3.83}, "structure": {"cell": {"a": 8.584, "b": 8.612, "c": 9.554, "alpha": 110.58, "beta": 107.66, "gamma": 105.43}, "sites": [["Ce", "2i", 0.1283, 0.1184, 0.2786], ["Hf", "2i", 0.1264, 0.6138, 0.7828], ["Hf", "2i", 0.1665, 0.9082, 0.5343], ["Hf", "2i", 0.1692, 0.4147, 0.0368], ["Hf", "2i", 0.3324, 0.5979, 0.4696], ["Hf", "2i", 0.3392, 0.0962, 0.9654], ["Hf", "2i", 0.3753, 0.3843, 0.7178], ["Hf", "2i", 0.3787, 0.8784, 0.215], ["O", "2i", 0.086, 0.6326, 0.3987], ["O", "2i", 0.0994, 0.1407, 0.9066], ["O", "2i", 0.1112, 0.6467, 0.0144], ["O", "2i", 0.1116, 0.1478, 0.5237], ["O", "2i", 0.1328, 0.3654, 0.2395], ["O", "2i", 0.1457, 0.8486, 0.7405], ["O", "2i", 0.2375, 0.4476, 0.8582], ["O", "2i", 0.2383, 0.9346, 0.356], ["O", "2i", 0.2625, 0.5519, 0.6414], ["O", "2i", 0.275, 0.0464, 0.137], ["O", "2i", 0.3675, 0.1541, 0.7632], ["O", "2i", 0.3691, 0.6546, 0.2631], ["O", "2i", 0.3919, 0.8456, 0.9838], ["O", "2i", 0.3981, 0.3623, 0.4954], ["O", "2i", 0.4131, 0.8728, 0.6079], ["O", "2i", 0.4131, 0.3733, 0.1085]], "relaxed_in": "r²SCAN", "starting_structure": "an ordered model of a disordered alloy, made by putting other elements into a structure from the Materials Project or the Crystallography Open Database and relaxing it with the learned potential PET-OMat"}, "ground_state": {"method": "r²SCAN", "program": "dft", "energy_above_hull_meV_per_atom": 33, "magnetic_order": "none"}, "notes_on_the_results": {"notes": ["The electrons are so heavy that they may hop rather than move in bands, which the calculation assumes.", "The bands are r²SCAN's, corrected by a fit to HSE06's own levels at 36 k-points. Near the edges the fit misses a point that is left out of it by about 3 meV, on average.", "The bands have a gap of 3.83 eV, against a gap of 2.30 eV in r²SCAN. HSE06 places f bands only roughly, so these results would be unreliable if the narrow f bands of Ce lay near a band edge, which this calculation doesn't tell.", "Within 0.3 eV of their bottom, the conduction bands have minima at the zone-boundary point k = (0.5, −0.5, 0.5) (one valley), at the zone-boundary point k = (0.5, 0, 0) (one valley, 0.05 eV higher), at the zone-boundary point k = (0, 0.5, −0.5) (one valley, 0.08 eV higher), at the zone-boundary point k = (0, 0.5, 0) (one valley, 0.10 eV higher) and further off at other points. Here k is in the reciprocal axes of the conventional cell. Valleys with a barrier of under 15 meV between them count as one.", "These bands leave out spin–orbit coupling, which in so large a cell could need more than the 108 GiB of memory that we gave a run. It would change the coefficient wherever it splits or moves a band's edge. In the DFT code's r²SCAN, the bands have a gap of 2.22 eV with it, and a gap of 2.30 eV without.", "The electrons are so heavy that their band is probably the f band of Ce, so these values are unreliable.", "The highest power factor is sought among the dopings of 10¹⁷ to 10²¹ per cm³ that give the coefficient the carriers' own sign, and leave the Fermi level within 0.5 eV of the gap. At 600 and 900 K it is still rising at one of those limits."]}, "run_times": {"this_property": ["r²SCAN single point with band energies, 8 runs (48 atoms, 3×3×3 k-mesh): from 36 s (bands at 6 k-points) to 74 s (bands at 26 k-points) on 16 vCPUs, summing to 8.4 min.", "Gaussian-process model of a hybrid's correction to the bands, 3 runs: 1 to 2 s each on 4 vCPUs (AMD EPYC), summing to 5 s.", "HSE06 single point with band energies, 5 runs (48 atoms, 8 k-points, bands at 6 k-points, light settings): 4.1 to 8.0 min each on 32 vCPUs, summing to 27 min.", "BoltzTraP2, band interpolation and Boltzmann transport (48 atoms, 37 bands, 229 irreducible k-points): 7 s on 4 vCPUs (AMD EPYC).", "BoltzTraP2, band interpolation and search for valleys (48 atoms, 37 bands, 229 irreducible k-points): 4 s on 4 vCPUs (AMD EPYC).", "Together these used 16 vCPU-hours."]}}